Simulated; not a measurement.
{"formula": "Ag2SnSiS4", "space_group": "Pmn2_1", "property": "Seebeck coefficient against doping and temperature", "of": {"carriers": "electrons"}, "method": {"name": "Boltzmann equation at a constant relaxation time, on r²SCAN's bands with spin–orbit coupling", "program": "The DFT code and BoltzTraP2 26.3.1", "known_error": "In our only tests with gaps over 1 eV in r²SCAN, on three oxides and TiCoSb, whose gaps reach 2.2 eV, it fell short of all 14 measured coefficients, typically by a third. Our checks add no k-points between the lines that a note describes, so a value can occasionally be off by several times what they show, above all where many bands cross near an edge, as in a supercell."}, "notes": ["Each mass is that of one parabolic band with as many electrons and the same conductivity or Seebeck coefficient.", "The values without an axis are for grains of all orientations side by side.", "While one sign of carrier conducts, the coefficient depends on how the relaxation time changes with energy, and not on its length. The second set of values has scattering in proportion to the density of states, which in doped crystals missed measurements by more, nearly always falling short, and sometimes had the wrong sign.", "The highest power factor is sought among the dopings of 10¹⁷ to 10²¹ per cm³ that give the coefficient the carriers' own sign, and leave the Fermi level within 0.5 eV of the gap.", "Doping only moves the Fermi level in the static crystal's bands, which is crude at 10²¹ per cm³. Phonon drag and polarons are left out, and whether the crystal can be so doped or so heated isn't calculated.", "The remaining notes are on the crystal's structure and ground state.", "r²SCAN puts Cu's and Ag's filled d levels too high, so such a compound's gap is typically 0.6 to 1.1 eV too narrow, and can close."], "structure": {"cell": {"a": 9.064, "b": 6.502, "c": 6.184}, "sites": [["Ag", "4b", 0.2521, 0.2034, 0], ["Sn", "2a", 0, 0.2665, 0.4628], ["Si", "2a", 0, 0.6645, 1.0016], ["S", "2a", 0, 0.3521, 0.8879], ["S", "2a", 0, 0.6562, 0.3525], ["S", "4b", 0.1954, 0.8149, 0.9045]], "relaxed_in": "r²SCAN", "starting_structure": "a calculated one from the Alexandria database"}, "values": {"net_doping_per_cm3": [1e+18, 1e+19, 1e+20, 1e+21], "seebeck_coefficient_microvolt_per_K": {"300 K": [-545, -348, -166, -47], "600 K": [-639, -441, -248, -92], "900 K": [-695, -497, -302, -127]}, "seebeck_coefficient_with_scattering_by_density_of_states_microvolt_per_K": {"300 K": [-483, -288, -115, 2], "600 K": [-574, -376, -184, -31], "900 K": [-628, -430, -235, -67]}, "seebeck_coefficient_by_axis_microvolt_per_K": {"a": {"300 K": [-541, -344, -163, -36], "600 K": [-630, -432, -239, -68], "900 K": [-678, -480, -284, -103]}, "b": {"300 K": [-555, -358, -172, -50], "600 K": [-648, -450, -256, -95], "900 K": [-702, -503, -308, -130]}, "c": {"300 K": [-543, -346, -165, null], "600 K": [-640, -443, -251, -102], "900 K": [-701, -503, -308, -136]}}, "conductivity_over_relaxation_time_1e18_per_ohm_m_s": {"300 K": [0.041, 0.4, 3.9, 27], "600 K": [0.034, 0.34, 3.3, 24], "900 K": [0.028, 0.28, 2.7, 21]}, "conductivity_over_relaxation_time_by_axis_1e18_per_ohm_m_s": {"a": {"300 K": [0.036, 0.36, 3.5, 23], "600 K": [0.029, 0.29, 2.8, 19], "900 K": [0.023, 0.22, 2.2, 15]}, "b": {"300 K": [0.026, 0.26, 2.7, 21], "600 K": [0.024, 0.24, 2.3, 18], "900 K": [0.02, 0.2, 2.0, 16]}, "c": {"300 K": [0.059, 0.59, 5.7, null], "600 K": [0.049, 0.49, 4.8, 36], "900 K": [0.041, 0.41, 4.0, 33]}}, "undoped_seebeck_coefficient_microvolt_per_K": {"900 K": null}, "undoped_seebeck_coefficient_with_scattering_by_density_of_states_microvolt_per_K": {"900 K": -273}, "undoped_seebeck_coefficient_by_axis_microvolt_per_K": {"a": {"900 K": 612}, "b": {"900 K": 59}, "c": {"900 K": -934}}, "undoped_conductivity_over_relaxation_time_1e18_per_ohm_m_s": {"900 K": 7.7e-05}, "undoped_conductivity_over_relaxation_time_by_axis_1e18_per_ohm_m_s": {"a": {"900 K": 0.00011}, "b": {"900 K": 5.6e-05}, "c": {"900 K": 6.3e-05}}, "undoped_carriers_of_each_sign_per_cm3": {"900 K": 1300000000000000.0}, "fermi_level_above_the_conduction_band_bottom_eV": {"300 K": [-0.1, -0.03, 0.04, 0.2], "600 K": [-0.26, -0.14, -0.01, 0.18], "900 K": [-0.44, -0.26, -0.08, 0.15]}, "conductivity_mass_in_electron_masses": {"300 K": [0.7, 0.7, 0.72, 1.0], "600 K": [0.82, 0.83, 0.85, 1.2], "900 K": [1.0, 1.0, 1.0, 1.3]}, "seebeck_mass_in_electron_masses": {"300 K": [1.5, 1.5, 1.5, 1.6], "600 K": [1.5, 1.5, 1.6, 1.6], "900 K": [1.6, 1.6, 1.6, 1.6]}, "highest_power_factor_over_relaxation_time_1e10_W_per_m_K2_s": {"300 K": 11, "600 K": 25, "900 K": 37}, "doping_at_that_power_factor_per_cm3": {"300 K": 1e+20, "600 K": 3e+20, "900 K": 5e+20}, "seebeck_coefficient_at_that_power_factor_microvolt_per_K": {"300 K": -142, "600 K": -159, "900 K": -169}, "gap_of_these_bands_eV": 1.95}, "ground_state": {"method": "r²SCAN", "program": "dft", "energy_above_hull_meV_per_atom": 11, "magnetic_order": "none"}, "notes_on_the_results": {"notes": ["The bands have a gap of 1.95 eV, against a gap of 1.99 eV without spin–orbit coupling.", "Within 0.3 eV of their bottom, the conduction bands have minima at a point near k = (0, 0.43, 0.38) (2 valleys, in one spin–orbit branch), at a point near k = (0, 0.5, 0.38) (2 valleys, in one spin–orbit branch, 0.01 eV higher) and at the zone-boundary point k = (0, 0.5, 0) (one valley, 0.02 eV higher). Here k is in the reciprocal axes of the conventional cell. Valleys with a barrier of under 15 meV between them count as one. Where the coupling parts the spins, a valley that is named for a point may lie beside it. Where two bands cross, the interpolation can make the crossing look like a valley.", "The sums count the calculated bands' states within 1.2 eV of the band edges, with BoltzTraP2's limit on the Fermi function's argument (fd._FD_XMAX) set to 60. For the second set, our script finds the mean squared velocity at each energy in bins of 0.005 meV, on up to eight randomly shifted k-meshes.", "BoltzTraP2 interpolated the bands from 1,626 k-points that symmetry leaves distinct, and misses further points near the edges by about 2 meV. The crystal's lattice planes lie up to 9.1 Å apart, so each k-point near a band edge was put on a line of 16 across the zone, at right angles to those planes. As a check, the sums were repeated with lines of half as many, and with a Fourier series that is smoother from one line to the next, each time with other random shifts. That changes the given tables of Seebeck coefficients and conductivities by 5% or less, with a coefficient's size taken as at least 86 μV/K and at most 500. Any that it changes by over 5%, or doesn't give, is null, as is an axis's coefficient wherever its conductivity is. So is any mass or power factor that rests on one, or itself changes by over 10%, or whose best doping isn't settled.", "The undoped values hang on the gap, and the coefficient above all on the assumption that electrons and holes have the same relaxation time. At 900 K they hold only for a perfect crystal, since a real one's defects can outnumber so few carriers. At 300 and 600 K so few carriers cross the gap that they aren't given."]}, "run_times": {"this_property": ["r²SCAN+SOC single point with band energies, 5 runs (16 atoms, 24 k-points): from 20 s (bands at 39 k-points) to 52 s (bands at 30 k-points) on 16 vCPUs (AMD EPYC), summing to 3.6 min.", "r²SCAN+SOC single point with band energies, 6 runs (16 atoms, 24 k-points): from 2.9 min (bands at 202 k-points) to 12 min (bands at 201 k-points) on 16 vCPUs (Intel Xeon), summing to 38 min.", "BoltzTraP2, band interpolation and Boltzmann transport, 3 runs (16 atoms, 28 bands): from 47 s to 55 s (both of those: 1,626 irreducible k-points) on 4 vCPUs (AMD EPYC), summing to 2.5 min.", "BoltzTraP2, band interpolation and search for valleys (16 atoms, 28 bands, 421 irreducible k-points): 7 s on 4 vCPUs (Intel Xeon).", "Together these used 11 vCPU-hours."]}}